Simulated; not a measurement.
{"formula": "KRhIO6", "space_group": "P312", "property": "effective masses", "method": {"name": "r²SCAN without spin–orbit coupling or phonons, as the bare bands' conductivity masses, averaged over each edge's carriers at 300 K", "program": "The DFT code and BoltzTraP2 26.3.1"}, "notes": ["A carrier's mass is the harmonic mean over directions.", "The distance to the next band is the least at one k-point, among the states within 0.1 eV of the edge.", "The masses are averaged over magnetic domains.", "A density-of-states mass is that of one band with both spins which would hold as many carriers.", "Spin–orbit coupling on its heavy atoms can change the masses markedly.", "The moments are held in their order, which a real crystal may have lost at 300 K. Another order, even of nearly the same energy, can halve or double a heavy mass.", "Values are capped at 50 mₑ. A heavier mass is only rough, and the interpolation's noise can make it far too light.", "The remaining notes are on the crystal's structure and ground state.", "The magnetic orders were compared without spin–orbit coupling, which is strong on Rh, and can change which is lowest.", "r²SCAN can choose the wrong magnetic order, or give one to a crystal that really has none."], "caution": "Some of these results are doubtful; see the notes after them.", "structure": {"cell": {"a": 5.168, "c": 6.005}, "sites": [["K", "1a", 0, 0, 0], ["Rh", "1d", "1/3", "2/3", 0.5], ["I", "1f", "2/3", "1/3", 0.5], ["O", "6l", 0.3818, 0.0116, 0.6793]], "relaxed_in": "r²SCAN", "starting_structure": "a calculated one, made by putting other elements into a structure from the Materials Project or the Crystallography Open Database and relaxing it with the learned potential PET-OMat"}, "values": {"electron_mass_mₑ": 6.4, "electron_masses_by_direction_mₑ": {"in the ab plane": 4.3, "along c": "over 50"}, "electron_density_of_states_mass_mₑ": 7.7, "effective_density_of_conduction_states_at_300_K_per_cm3": 5.4e+20, "conduction_bottom_at": "Γ", "distance_to_the_next_conduction_band_of_its_spin_eV": 2.07, "distance_to_the_conduction_bottom_of_the_other_spin_eV": 1.8, "hole_mass_mₑ": 4.5, "hole_masses_by_direction_mₑ": {"in the ab plane": 3.3, "along c": 14}, "hole_density_of_states_mass_mₑ": 3.0, "effective_density_of_valence_states_at_300_K_per_cm3": 1.3e+20, "valence_top_at": "M", "distance_to_the_next_valence_band_of_its_spin_eV": 0.31, "distance_to_the_valence_top_of_the_other_spin_eV": 0.22}, "ground_state": {"method": "r²SCAN", "program": "dft", "energy_above_hull_meV_per_atom": 41, "magnetic_order": "ferromagnetic", "kind_of_order_is_decided_in_this_method": false}, "notes_on_the_results": {"notes": ["Electrons, whose edge lies at Γ: 4.32 mₑ in the ab plane and 140 along c, with a harmonic mean of 6.38. Their density-of-states mass, that of one band with both spins which would hold as many carriers as all their valleys do, is 7.69 mₑ. At the edge's own wavevector, the next band of its spin lies 2.20 eV higher. Among the states within 0.1 eV of the edge, that vertical distance falls to about 2.07 eV. The other spin's edge lies about 1.80 eV higher.", "The gap of these bands, 0.40 eV, is well under HSE06's, 1.83, so their edges may be other states than the real ones, or have other shapes.", "The remaining notes are on the crystal's structure and ground state.", "The magnetic order is undecided, since the lowest states are too close to rank with confidence.", "A distortion to a lower symmetry strains the crystal by up to 1.7% and shifts atoms by up to 0.06 Å, which is averaged out in the structure that is given.", "Without a U, the gap in r²SCAN of a compound with moments on an open d shell can be several times too narrow."], "on_the_method": {"known_error": "We have no test on magnets or on bands as narrow as its electrons' and holes', whose masses depend strongly on the functional, and whose real carriers often hop as small polarons."}}, "run_times": {"this_property": ["r²SCAN single point with band energies, 6 runs (9 atoms, 294 k-points, spin-polarised): from 13 s (bands at 148 k-points) to 37 s (bands at 306 k-points) on 16 vCPUs, summing to 2.9 min.", "BoltzTraP2, band interpolation and Boltzmann transport (9 atoms, 5 bands, 521 irreducible k-points): 7 s on 4 vCPUs (AMD EPYC).", "Together these used 47 vCPU-minutes."]}}